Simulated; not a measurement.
{"material": "Ti(0001) on TaSi₂(0001) (C40 structure)", "family": "metal films on ceramics with which they would react", "design": {"metal": "Ti(0001)", "substrate": "TaSi2(0001)"}, "interface": "Ti(0001) on TaSi₂(0001) (C40 structure)", "metal_structure": "hcp", "model": "A clean film on a clean face, at 0 K. It is strained to a common cell with at least six of its atoms to a layer, and never to a smaller one or a multiple of that, even where the two lattices match, so it usually meets the face at many different sites. The work of adhesion is the work to part them, or twice the metal's surface energy if that is less. The contact angle follows from it by the Young–Dupré equation.", "method": "r²SCAN+rVV10 with PAW at 450 eV, in the DFT code. The learned potential PET-MAD searched for the face's reconstruction and the film's placing, and DFT relaxed the lowest that it found, with the ceramic's lower half held and the film's outer layers rigid. There is no dipole correction. Each material's crystal and surface energy, and an insulator's band edges, were calculated once beforehand, and aren't among this design's timed runs.", "check_against_measurements": {"summary": "This method failed its check. On 45 pairs that would react, changes in the work of adhesion were 1.3 J/m² from those of liquid drops, mostly read at second hand, where 0.45 was allowed and predicting none gives 0.94. Under half of the large changes had the right sign. The drops' works were divided by 0.78, for temperature. A real drop lies on the products of its reaction, while this film lies on the unreacted crystal. The angle was not scored, and the height and any barrier are unchecked.", "properties": {}}, "work_of_adhesion_J_per_m2": 4.81, "work_to_part_J_per_m2": 5.03, "work_to_part_before_sides_relax_J_per_m2": 5.28, "work_to_part_by_PET_MAD_J_per_m2": 4.51, "given_back_as_sides_relax_J_per_m2": {"film": 0.16, "ceramic": 0.09}, "contact_angle_degrees": 0, "metal_surface_energy_J_per_m2": 2.4, "ceramic_surface_energy_mean_of_both_faces_J_per_m2": 2.76, "first_layer_above_highest_ceramic_atom_angstrom": 2.14, "first_layer_to_nearest_ceramic_atom": {"Ti–Ta": {"least_angstrom": 2.75, "mean_angstrom": 2.89, "film_atoms": 16, "film_atoms_near_the_least": 15, "near_means_within_angstrom": 0.35}, "Ti–Si": {"least_angstrom": 2.57, "mean_angstrom": 2.62, "film_atoms": 16, "film_atoms_near_the_least": 16, "near_means_within_angstrom": 0.35}}, "in_the_top_angstrom_of_a_cell_of_the_bare_face": "2 Si and 1 Ta", "area_angstrom2": 118.1, "film_principal_strains": [0.0574, -0.0601], "angle_as_laid_between_film_shortest_in_plane_bond_and_face_shortest_repeat_degrees": 27.0, "k_mesh": [5, 1, 1], "crystals": ["TaSi₂ is indexed in P6422, with a = 4.767 Å, c = 6.556 Å, as DFT relaxed it. It started from the Crystallography Open Database's entry 1532207, which PET-MAD relaxed first."], "structure_relaxed_by_PET_MAD": {"cell_angstrom": [[4.767, 0.0, 0.0], [0.0, 24.768, 0.0], [0.0, 0.0, 31.272]], "elements": ["Ta", "Ta", "Ta", "Ta", "Ta", "Ta", "Si", "Si", "Si", "Si", "Si", "Si", "Si", "Si", "Si", "Si", "Si", "Si", "Ta", "Ta", "Ta", "Ta", "Ta", "Ta", "Si", "Si", "Si", "Si", "Si", "Si", "Si", "Si", "Si", "Si", "Si", "Si", "Ta", "Ta", "Ta", "Ta", "Ta", "Ta", "Si", "Si", "Si", "Si", "Si", "Si", "Si", "Si", "Si", "Si", "Si", "Si", "Ta", "Ta", "Ta", "Ta", "Ta", "Ta", "Si", "Si", "Si", "Si", "Si", "Si", "Si", "Si", "Si", "Si", "Si", "Si", "Ta", "Ta", "Ta", "Ta", "Ta", "Ta", "Si", "Si", "Si", "Si", "Si", "Si", "Si", "Si", "Si", "Si", "Si", "Si", "Ta", "Ta", "Ta", "Ta", "Ta", "Ta", "Si", "Si", "Si", "Si", "Si", "Si", "Si", "Si", "Si", "Si", "Si", "Si", "Ti", "Ti", "Ti", "Ti", "Ti", "Ti", "Ti", "Ti", "Ti", "Ti", "Ti", "Ti", "Ti", "Ti", "Ti", "Ti", "Ti", "Ti", "Ti", "Ti", "Ti", "Ti", "Ti", "Ti", "Ti", "Ti", "Ti", "Ti", "Ti", "Ti", "Ti", "Ti", "Ti", "Ti", "Ti", "Ti", "Ti", "Ti", "Ti", "Ti", "Ti", "Ti", "Ti", "Ti", "Ti", "Ti", "Ti", "Ti", "Ti", "Ti", "Ti", "Ti", "Ti", "Ti", "Ti", "Ti", "Ti", "Ti", "Ti", "Ti", "Ti", "Ti", "Ti", "Ti"], "positions_angstrom": [[2.385, 0.001, 5.676], [0.001, 4.129, 5.676], [2.385, 8.257, 5.676], [0.001, 12.385, 5.676], [2.385, 16.513, 5.676], [0.001, 20.641, 5.676], [0.022, 1.412, 5.501], [2.405, 5.54, 5.501], [0.022, 9.668, 5.501], [2.405, 13.796, 5.501], [0.022, 17.924, 5.501], [2.405, 22.052, 5.501], [2.365, 2.716, 5.5], [4.748, 6.844, 5.5], [2.365, 10.972, 5.5], [4.748, 15.1, 5.5], [2.365, 19.228, 5.5], [4.748, 23.356, 5.5], [3.576, 2.064, 7.782], [1.192, 6.192, 7.782], [3.576, 10.32, 7.782], [1.192, 14.448, 7.782], [3.576, 18.576, 7.782], [1.192, 22.704, 7.782], [1.261, 3.483, 7.76], [3.644, 7.611, 7.76], [1.261, 11.739, 7.76], [3.644, 15.867, 7.76], [1.261, 19.995, 7.76], [3.644, 24.123, 7.76], [1.124, 0.645, 7.76], [3.507, 4.773, 7.76], [1.124, 8.901, 7.76], [3.507, 13.029, 7.76], [1.124, 17.157, 7.76], [3.507, 21.285, 7.76], [1.192, 2.064, 9.962], [3.575, 6.192, 9.962], [1.192, 10.32, 9.962], [3.575, 14.448, 9.962], [1.192, 18.576, 9.962], [3.575, 22.704, 9.962], [3.632, 0.655, 9.962], [1.249, 4.783, 9.962], [3.632, 8.911, 9.962], [1.249, 13.039, 9.962], [3.632, 17.167, 9.962], [1.249, 21.295, 9.962], [3.518, 3.473, 9.962], [1.134, 7.601, 9.962], [3.518, 11.729, 9.962], [1.134, 15.857, 9.962], [3.518, 19.985, 9.962], [1.134, 24.113, 9.962], [2.386, 0.0, 12.14], [0.02, 4.123, 12.16], [2.4, 8.247, 12.15], [-0.015, 12.391, 12.151], [2.358, 16.515, 12.165], [-0.011, 20.63, 12.146], [0.012, 1.316, 12.154], [2.411, 5.429, 12.164], [0.022, 9.559, 12.137], [2.374, 13.71, 12.151], [-0.015, 17.83, 12.163], [2.384, 21.949, 12.134], [2.397, 2.806, 12.164], [0.017, 6.924, 12.16], [2.37, 11.074, 12.134], [-0.028, 15.212, 12.154], [2.366, 19.323, 12.156], [-0.006, 23.453, 12.135], [3.602, 2.063, 14.356], [1.228, 6.189, 14.362], [3.579, 10.322, 14.289], [1.167, 14.458, 14.332], [3.541, 18.568, 14.353], [1.185, 22.694, 14.292], [1.288, 3.492, 14.352], [3.655, 7.612, 14.339], [1.234, 11.76, 14.303], [3.593, 15.875, 14.359], [1.217, 19.977, 14.359], [3.649, 24.137, 14.303], [1.154, 0.641, 14.339], [3.565, 4.762, 14.37], [1.161, 8.885, 14.317], [3.505, 13.048, 14.34], [1.088, 17.16, 14.366], [3.485, 21.261, 14.304], [1.341, 2.032, 16.46], [3.742, 6.211, 16.472], [1.219, 10.331, 16.392], [3.425, 14.444, 16.49], [1.016, 18.587, 16.517], [3.555, 22.696, 16.385], [3.703, 0.625, 16.621], [1.343, 4.833, 16.644], [3.637, 9.014, 16.546], [1.064, 13.016, 16.569], [3.395, 17.218, 16.605], [1.11, 21.375, 16.523], [3.73, 3.396, 16.638], [1.354, 7.622, 16.621], [3.563, 11.682, 16.516], [1.039, 15.774, 16.603], [3.429, 20.023, 16.6], [1.232, 24.043, 16.527], [4.763, 11.006, 18.779], [7.046, 9.333, 18.777], [5.005, 14.155, 18.803], [7.178, 12.461, 18.702], [4.837, 17.002, 18.75], [7.225, 15.902, 18.784], [4.815, 20.485, 18.725], [7.451, 18.758, 18.811], [4.692, 23.523, 18.758], [7.182, 21.808, 18.756], [4.601, 26.578, 18.841], [7.052, 24.946, 18.732], [4.613, 29.504, 18.785], [6.994, 28.19, 18.786], [4.659, 32.757, 18.714], [6.969, 31.111, 18.841], [5.392, 12.547, 21.085], [7.734, 10.984, 21.066], [5.399, 15.643, 21.147], [7.77, 14.084, 21.02], [5.401, 18.785, 21.003], [7.795, 17.253, 21.155], [5.375, 21.926, 21.079], [7.783, 20.344, 21.104], [5.327, 24.973, 21.119], [7.736, 23.447, 21.078], [5.303, 28.078, 21.146], [7.667, 26.515, 21.092], [5.28, 31.152, 21.094], [7.684, 29.584, 21.15], [5.339, 9.431, 21.102], [7.712, 32.685, 21.133], [4.706, 11.034, 23.459], [7.089, 9.486, 23.459], [4.706, 14.13, 23.459], [7.089, 12.582, 23.459], [4.706, 17.226, 23.459], [7.089, 15.678, 23.459], [4.706, 20.322, 23.459], [7.089, 18.774, 23.459], [4.706, 23.418, 23.459], [7.089, 21.87, 23.459], [4.706, 26.514, 23.459], [7.089, 24.966, 23.459], [4.706, 29.61, 23.459], [7.089, 28.062, 23.459], [4.706, 32.706, 23.459], [7.089, 31.158, 23.459], [5.5, 12.582, 25.772], [7.883, 11.034, 25.772], [5.5, 15.678, 25.772], [7.883, 14.13, 25.772], [5.5, 18.774, 25.772], [7.883, 17.226, 25.772], [5.5, 21.87, 25.772], [7.883, 20.322, 25.772], [5.5, 24.966, 25.772], [7.883, 23.418, 25.772], [5.5, 28.062, 25.772], [7.883, 26.514, 25.772], [5.5, 31.158, 25.772], [7.883, 29.61, 25.772], [5.5, 9.486, 25.772], [7.883, 32.706, 25.772]]}, "structure_relaxed_by_DFT": {"cell_angstrom": [[4.767, 0.0, 0.0], [0.0, 24.768, 0.0], [0.0, 0.0, 31.272]], "elements": ["Ta", "Ta", "Ta", "Ta", "Ta", "Ta", "Si", "Si", "Si", "Si", "Si", "Si", "Si", "Si", "Si", "Si", "Si", "Si", "Ta", "Ta", "Ta", "Ta", "Ta", "Ta", "Si", "Si", "Si", "Si", "Si", "Si", "Si", "Si", "Si", "Si", "Si", "Si", "Ta", "Ta", "Ta", "Ta", "Ta", "Ta", "Si", "Si", "Si", "Si", "Si", "Si", "Si", "Si", "Si", "Si", "Si", "Si", "Ta", "Ta", "Ta", "Ta", "Ta", "Ta", "Si", "Si", "Si", "Si", "Si", "Si", "Si", "Si", "Si", "Si", "Si", "Si", "Ta", "Ta", "Ta", "Ta", "Ta", "Ta", "Si", "Si", "Si", "Si", "Si", "Si", "Si", "Si", "Si", "Si", "Si", "Si", "Ta", "Ta", "Ta", "Ta", "Ta", "Ta", "Si", "Si", "Si", "Si", "Si", "Si", "Si", "Si", "Si", "Si", "Si", "Si", "Ti", "Ti", "Ti", "Ti", "Ti", "Ti", "Ti", "Ti", "Ti", "Ti", "Ti", "Ti", "Ti", "Ti", "Ti", "Ti", "Ti", "Ti", "Ti", "Ti", "Ti", "Ti", "Ti", "Ti", "Ti", "Ti", "Ti", "Ti", "Ti", "Ti", "Ti", "Ti", "Ti", "Ti", "Ti", "Ti", "Ti", "Ti", "Ti", "Ti", "Ti", "Ti", "Ti", "Ti", "Ti", "Ti", "Ti", "Ti", "Ti", "Ti", "Ti", "Ti", "Ti", "Ti", "Ti", "Ti", "Ti", "Ti", "Ti", "Ti", "Ti", "Ti", "Ti", "Ti"], "positions_angstrom": [[2.385, 0.001, 5.676], [0.001, 4.129, 5.676], [2.385, 8.257, 5.676], [0.001, 12.385, 5.676], [2.385, 16.513, 5.676], [0.001, 20.641, 5.676], [0.022, 1.412, 5.501], [2.405, 5.54, 5.501], [0.022, 9.668, 5.501], [2.405, 13.796, 5.501], [0.022, 17.924, 5.501], [2.405, 22.052, 5.501], [2.365, 2.716, 5.5], [4.748, 6.844, 5.5], [2.365, 10.972, 5.5], [4.748, 15.1, 5.5], [2.365, 19.228, 5.5], [4.748, 23.356, 5.5], [3.576, 2.064, 7.782], [1.192, 6.192, 7.782], [3.576, 10.32, 7.782], [1.192, 14.448, 7.782], [3.576, 18.576, 7.782], [1.192, 22.704, 7.782], [1.261, 3.483, 7.76], [3.644, 7.611, 7.76], [1.261, 11.739, 7.76], [3.644, 15.867, 7.76], [1.261, 19.995, 7.76], [3.644, 24.123, 7.76], [1.124, 0.645, 7.76], [3.507, 4.773, 7.76], [1.124, 8.901, 7.76], [3.507, 13.029, 7.76], [1.124, 17.157, 7.76], [3.507, 21.285, 7.76], [1.192, 2.064, 9.962], [3.575, 6.192, 9.962], [1.192, 10.32, 9.962], [3.575, 14.448, 9.962], [1.192, 18.576, 9.962], [3.575, 22.704, 9.962], [3.632, 0.655, 9.962], [1.249, 4.783, 9.962], [3.632, 8.911, 9.962], [1.249, 13.039, 9.962], [3.632, 17.167, 9.962], [1.249, 21.295, 9.962], [3.518, 3.473, 9.962], [1.134, 7.601, 9.962], [3.518, 11.729, 9.962], [1.134, 15.857, 9.962], [3.518, 19.985, 9.962], [1.134, 24.113, 9.962], [2.386, 0.003, 12.138], [0.021, 4.124, 12.159], [2.4, 8.251, 12.152], [-0.015, 12.394, 12.155], [2.358, 16.522, 12.169], [-0.009, 20.638, 12.149], [0.008, 1.32, 12.155], [2.41, 5.436, 12.168], [0.017, 9.561, 12.142], [2.373, 13.714, 12.16], [-0.017, 17.84, 12.172], [2.381, 21.951, 12.138], [2.396, 2.805, 12.162], [0.015, 6.926, 12.163], [2.37, 11.08, 12.14], [-0.028, 15.214, 12.165], [2.365, 19.328, 12.167], [-0.006, 23.46, 12.135], [3.602, 2.066, 14.36], [1.222, 6.186, 14.366], [3.576, 10.323, 14.301], [1.177, 14.47, 14.35], [3.544, 18.586, 14.376], [1.185, 22.706, 14.292], [1.293, 3.488, 14.357], [3.654, 7.603, 14.346], [1.242, 11.75, 14.316], [3.608, 15.88, 14.372], [1.229, 20.0, 14.38], [3.661, 24.134, 14.318], [1.138, 0.648, 14.342], [3.548, 4.766, 14.372], [1.147, 8.894, 14.323], [3.507, 13.052, 14.354], [1.091, 17.183, 14.383], [3.475, 21.286, 14.32], [1.369, 2.049, 16.472], [3.78, 6.2, 16.488], [1.214, 10.327, 16.413], [3.386, 14.459, 16.508], [0.971, 18.605, 16.553], [3.522, 22.714, 16.416], [3.699, 0.628, 16.627], [1.351, 4.826, 16.643], [3.626, 9.008, 16.568], [1.036, 13.012, 16.589], [3.374, 17.205, 16.615], [1.082, 21.413, 16.559], [3.744, 3.413, 16.642], [1.363, 7.632, 16.624], [3.565, 11.67, 16.557], [1.02, 15.787, 16.608], [3.411, 20.042, 16.617], [1.229, 24.087, 16.531], [4.752, 11.007, 18.82], [7.062, 9.355, 18.792], [5.036, 14.159, 18.8], [7.157, 12.445, 18.728], [4.815, 16.971, 18.756], [7.201, 15.907, 18.783], [4.809, 20.481, 18.746], [7.491, 18.727, 18.812], [4.752, 23.476, 18.754], [7.196, 21.703, 18.784], [4.592, 26.588, 18.837], [7.071, 24.961, 18.745], [4.617, 29.529, 18.788], [7.003, 28.195, 18.793], [4.667, 32.751, 18.722], [6.958, 31.121, 18.835], [5.332, 12.581, 21.066], [7.67, 10.988, 21.057], [5.337, 15.642, 21.136], [7.732, 14.108, 20.964], [5.371, 18.751, 20.951], [7.739, 17.248, 21.141], [5.318, 21.925, 21.074], [7.72, 20.3, 21.105], [5.27, 24.972, 21.052], [7.692, 23.435, 21.029], [5.249, 28.081, 21.103], [7.608, 26.531, 21.064], [5.231, 31.162, 21.069], [7.628, 29.61, 21.111], [5.289, 9.419, 21.074], [7.664, 32.67, 21.083], [4.744, 11.036, 23.424], [7.127, 9.488, 23.424], [4.744, 14.132, 23.424], [7.127, 12.584, 23.424], [4.744, 17.228, 23.424], [7.127, 15.68, 23.424], [4.744, 20.324, 23.424], [7.127, 18.776, 23.424], [4.744, 23.42, 23.424], [7.127, 21.872, 23.424], [4.744, 26.516, 23.424], [7.127, 24.968, 23.424], [4.744, 29.612, 23.424], [7.127, 28.064, 23.424], [4.744, 32.708, 23.424], [7.127, 31.16, 23.424], [5.538, 12.584, 25.737], [7.922, 11.036, 25.737], [5.538, 15.68, 25.737], [7.922, 14.132, 25.737], [5.538, 18.776, 25.737], [7.922, 17.228, 25.737], [5.538, 21.872, 25.737], [7.922, 20.324, 25.737], [5.538, 24.968, 25.737], [7.922, 23.42, 25.737], [5.538, 28.064, 25.737], [7.922, 26.516, 25.737], [5.538, 31.16, 25.737], [7.922, 29.612, 25.737], [5.538, 9.488, 25.737], [7.922, 32.708, 25.737]]}, "work_of_adhesion_is_capped": "The calculated work to part is larger than the metal's own work of cohesion, so the work of adhesion is the latter. The work to part is the interface's, and a margin of under about 0.1 J/m² doesn't settle which would break first.", "notes_on_the_results": {"warnings": ["By PET-MAD's energies of known phases, these two would react, by 0.50 eV an atom. This is their contact before any new phase has grown."]}, "run_times": ["search of a film's placings with PET-MAD (172 atoms): 80 s on 16 vCPUs (Intel Xeon).", "r²SCAN+rVV10 relaxation of a slab, 5 runs (64 to 172 atoms): 71 to 1,349 s each on 16 vCPUs (Intel Xeon)."]}